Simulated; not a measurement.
{"material": "amorphous Y₂O₃ on Ga₂AsP", "family": "amorphous insulators on silicon, germanium and other cubic channels", "design": {"channel": "Ga2AsP", "host": "Y", "guest": null, "share": 0.4, "nitrogen": 0}, "what": "one periodic stack of amorphous Y₂O₃ and Ga₂AsP(001), with two interfaces", "formula": "Ga48Y48As20O84P20", "method": "A stack is periodic, with two abrupt interfaces on Ga₂AsP(001), and has no native oxide, interlayer, hydrogen or fixed charge. Both of the channel's faces end in Ga. The insulator has just enough extra anions to take the electrons of the faces' cut bonds. The channel is an unstrained, ordered cell of eight atoms, and not a random alloy. The insulator was melted and quenched between the faces by the learned potential PET-MAD, with every mass set to 25 u, under restraints that keep the channel whole, its back bonds free of anions, the anions apart and the film unpolarised. Then r²SCAN relaxed it for up to about eight steps at one k-point, with the channel's inner planes held, and lined up the two sides by the potentials at their atoms. The insulator's edges are medians over 6 cells of the glass alone, which PET-MAD quenched and r²SCAN relaxed. They are from PBE0 with 1/ε∞ of exact exchange, in one snapshot of PET-MAD's zero-point and 300 K vibrations. The channel's edges are HSE06's at r²SCAN's lattice, with the valence edge raised as spin–orbit coupling raises r²SCAN's. The code is our DFT code, but for the channel's lattice and spin–orbit shift and the glass's ε∞, which are VASP's.", "check_against_measurements": {"summary": "This method failed its check, against internal photoemission from one group on 12 channels and photoemission from seven groups on silicon. Between channels, a change in the insulator's conduction edge over the channel's valence edge was 0.68 eV off (root mean square), where 0.5 was allowed and predicting no change gives 0.70. A change of insulator was 0.69 eV off for electrons, against 0.64, and 0.87 for holes, against 0.92. Without silica, both were about twice as far off as predicting no change. Against internal photoemission, the conduction edges of insulators other than silica lay 0.5 eV too low on silicon, on average, and 0.5 eV too high on germanium. Barriers for holes were 0.7 eV too high on average, and Al₂O₃'s and HfO₂'s on silicon 0.9 to 2.3 eV too high. Nine of the alloy channels weren't compared, SiGe among them. The channel's gap, which the barrier for electrons subtracts, is unchecked, as are the density, the permittivity and the bonds.", "properties": {}}, "caveats": ["The potential feels no long-range field, and it sets where the ions near the interface end up, and so the interface's dipole. Melting eight pairs again in r²SCAN moved their mean barriers by up to 0.7 eV, and the standard errors leave that out.", "A stack has a gap if r²SCAN gives it over 0.3 eV at its one k-point. The others are averaged in, and the mean is unsound if they are the majority.", "By our own rule, a cell is partly crystallised if its cations' strongest Bragg peak is over half a perfect crystal's. Glassy ones have 0.15 to 0.4 of it, and some lie between.", "The hybrid's gaps of these glasses can miss those of real films by about 2 eV either way. Silica's is 9.9 eV against a measured 8.9 (Afanas'ev and Stesmans, 2000)."], "this_stack": {"electron_barrier_ev": 1.441, "hole_barrier_ev": 2.208, "r2scan_gap_at_one_k_point_ev": 2.083}, "mean_of_all_stacks": {"electron_barrier_ev": 1.359, "hole_barrier_ev": 2.289, "percent_with_a_gap": 100.0}, "partly_crystallised": false, "strongest_bragg_peak_of_the_cations": 0.23, "mean_atom_of_the_channel_faces": {"bonds_to_insulator_anions": 2.0, "bonds_to_insulator_cations": 0.0, "bonds_along_the_face": 0.0, "share_with_under_four_bonds": 0.0}, "largest_force_left_ev_angstrom": 0.086, "quench_ps": 13.8, "structure_from_learned_potential": {"lattice_angstrom": [[11.115, 0.0, 0.0], [0.0, 11.115, 0.0], [0.0, 0.0, 31.928]], "sites_fractional": [["Ga", 0.0125, 0.0146, 0.4349], ["Ga", 0.2252, 0.2202, 0.4472], ["Ga", 0.9865, 0.4586, 0.4437], ["Ga", 0.2609, 0.7737, 0.4346], ["Ga", 0.4965, 0.9653, 0.4421], ["Ga", 0.7517, 0.2812, 0.4369], ["Ga", 0.5065, 0.5094, 0.4273], ["Ga", 0.7361, 0.7232, 0.4298], ["P", 0.1263, 0.3616, 0.3981], ["As", 0.3835, 0.123, 0.4014], ["P", 0.1267, 0.8824, 0.3918], ["As", 0.3653, 0.63, 0.3894], ["P", 0.6249, 0.3775, 0.3887], ["As", 0.8708, 0.1346, 0.3944], ["P", 0.6263, 0.8688, 0.3913], ["As", 0.8939, 0.6167, 0.3944], ["Ga", 0.0034, 0.2493, 0.3491], ["Ga", 0.2528, 0.0057, 0.3501], ["Ga", 0.008, 0.7521, 0.3486], ["Ga", 0.2401, 0.4957, 0.3494], ["Ga", 0.503, 0.2459, 0.3494], ["Ga", 0.7469, 0.0024, 0.3497], ["Ga", 0.5032, 0.7496, 0.347], ["Ga", 0.7517, 0.5036, 0.3481], ["P", 0.125, 0.125, 0.3046], ["As", 0.375, 0.375, 0.3046], ["P", 0.125, 0.625, 0.3046], ["As", 0.375, 0.875, 0.3046], ["P", 0.625, 0.125, 0.3046], ["As", 0.875, 0.375, 0.3046], ["P", 0.625, 0.625, 0.3046], ["As", 0.875, 0.875, 0.3046], ["Ga", 0.0044, 0.0, 0.2611], ["Ga", 0.2456, 0.25, 0.2611], ["Ga", 0.0044, 0.5, 0.2611], ["Ga", 0.2456, 0.75, 0.2611], ["Ga", 0.5044, 0.0, 0.2611], ["Ga", 0.7456, 0.25, 0.2611], ["Ga", 0.5044, 0.5, 0.2611], ["Ga", 0.7456, 0.75, 0.2611], ["P", 0.125, 0.375, 0.2176], ["As", 0.375, 0.125, 0.2176], ["P", 0.125, 0.875, 0.2176], ["As", 0.375, 0.625, 0.2176], ["P", 0.625, 0.375, 0.2176], ["As", 0.875, 0.125, 0.2176], ["P", 0.625, 0.875, 0.2176], ["As", 0.875, 0.625, 0.2176], ["Ga", 0.0044, 0.25, 0.1741], ["Ga", 0.2456, 0.0, 0.1741], ["Ga", 0.0044, 0.75, 0.1741], ["Ga", 0.2456, 0.5, 0.1741], ["Ga", 0.5044, 0.25, 0.1741], ["Ga", 0.7456, 0.0, 0.1741], ["Ga", 0.5044, 0.75, 0.1741], ["Ga", 0.7456, 0.5, 0.1741], ["P", 0.125, 0.125, 0.1306], ["As", 0.375, 0.375, 0.1306], ["P", 0.125, 0.625, 0.1306], ["As", 0.375, 0.875, 0.1306], ["P", 0.625, 0.125, 0.1306], ["As", 0.875, 0.375, 0.1306], ["P", 0.625, 0.625, 0.1306], ["As", 0.875, 0.875, 0.1306], ["Ga", 0.0046, 0.0008, 0.0871], ["Ga", 0.2439, 0.2533, 0.0848], ["Ga", 0.0029, 0.5005, 0.0855], ["Ga", 0.2506, 0.7468, 0.0877], ["Ga", 0.496, 0.0111, 0.0864], ["Ga", 0.7493, 0.2473, 0.0873], ["Ga", 0.5052, 0.5015, 0.086], ["Ga", 0.7428, 0.753, 0.087], ["P", 0.1251, 0.3794, 0.0395], ["As", 0.3724, 0.1364, 0.0381], ["P", 0.1364, 0.8816, 0.0457], ["As", 0.3776, 0.6273, 0.0407], ["P", 0.635, 0.3778, 0.0444], ["As", 0.8744, 0.1208, 0.041], ["P", 0.6245, 0.8889, 0.0452], ["As", 0.8676, 0.6277, 0.0415], ["Ga", 0.9828, 0.2679, 0.9993], ["Ga", 0.264, 0.985, 0.9961], ["Ga", 0.029, 0.7398, 0.0085], ["Ga", 0.23, 0.5224, 0.9954], ["Ga", 0.531, 0.2477, 0.9989], ["Ga", 0.7168, 0.0248, 0.9968], ["Ga", 0.4861, 0.7894, 0.0033], ["Ga", 0.7645, 0.476, 0.9952], ["O", 0.3887, 0.8298, 0.6944], ["O", 0.6608, 0.4739, 0.7953], ["Y", 0.767, 0.7453, 0.9489], ["O", 0.3173, 0.9931, 0.5479], ["Y", 0.485, 0.0265, 0.5816], ["Y", 0.5025, 0.543, 0.9408], ["Y", 0.9115, 0.3308, 0.9054], ["O", 0.3919, 0.4506, 0.747], ["O", 0.8585, 0.2265, 0.7591], ["O", 0.8392, 0.4292, 0.5664], ["Y", 0.2517, 0.7021, 0.831], ["Y", 0.5724, 0.8419, 0.8102], ["O", 0.6074, 0.4137, 0.5282], ["Y", 0.2212, 0.3894, 0.8929], ["Y", 0.5488, 0.2777, 0.8935], ["O", 0.4361, 0.583, 0.6353], ["Y", 0.7715, 0.2431, 0.6955], ["Y", 0.3563, 0.9195, 0.9035], ["O", 0.56, 0.6172, 0.7106], ["Y", 0.0627, 0.6789, 0.7293], ["O", 0.487, 0.0917, 0.8846], ["Y", 0.7336, 0.8116, 0.5808], ["Y", 0.9225, 0.0857, 0.6118], ["O", 0.059, 0.495, 0.7591], ["Y", 0.2458, 0.9574, 0.766], ["Y", 0.3999, 0.1398, 0.8211], ["O", 0.4176, 0.436, 0.4675], ["O", 0.388, 0.8475, 0.4625], ["O", 0.0436, 0.6859, 0.8349], ["Y", 0.8085, 0.5096, 0.6329], ["Y", 0.551, 0.753, 0.4991], ["O", 0.7256, 0.7147, 0.8062], ["O", 0.398, 0.652, 0.5247], ["O", 0.5349, 0.8571, 0.8749], ["O", 0.5544, 0.2635, 0.8159], ["O", 0.0244, 0.5453, 0.6195], ["O", 0.8932, 0.6904, 0.554], ["Y", 0.1003, 0.0912, 0.8396], ["Y", 0.7461, 0.2921, 0.81], ["O", 0.4376, 0.6765, 0.8013], ["O", 0.3843, 0.0548, 0.6432], ["O", 0.0831, 0.8589, 0.5434], ["Y", 0.8942, 0.8435, 0.8262], ["O", 0.8377, 0.7227, 0.8874], ["Y", 0.7267, 0.5912, 0.7445], ["O", 0.718, 0.5426, 0.9443], ["O", 0.2422, 0.5068, 0.8373], ["O", 0.8516, 0.4338, 0.8465], ["O", 0.0448, 0.4923, 0.9009], ["O", 0.6195, 0.133, 0.9708], ["O", 0.2256, 0.7479, 0.6066], ["O", 0.6415, 0.9109, 0.6876], ["O", 0.5698, 0.7221, 0.9601], ["O", 0.9164, 0.9342, 0.4717], ["O", 0.6761, 0.2018, 0.4802], ["Y", 0.2709, 0.8068, 0.5413], ["Y", 0.8396, 0.864, 0.6834], ["Y", 0.6929, 0.2843, 0.5772], ["O", 0.181, 0.7087, 0.4803], ["Y", 0.9811, 0.7631, 0.4975], ["O", 0.0476, 0.4988, 0.4961], ["Y", 0.6709, 0.0147, 0.889], ["O", 0.8198, 0.2514, 0.6293], ["Y", 0.02, 0.1198, 0.7334], ["O", 0.0334, 0.978, 0.7871], ["O", 0.881, 0.8924, 0.6161], ["O", 0.536, 0.8367, 0.5934], ["O", 0.5111, 0.3518, 0.9551], ["O", 0.3684, 0.3038, 0.8618], ["O", 0.6215, 0.4256, 0.6192], ["Y", 0.0413, 0.419, 0.5652], ["O", 0.1195, 0.6335, 0.9782], ["O", 0.7721, 0.7428, 0.486], ["Y", 0.3754, 0.6598, 0.7345], ["O", 0.6385, 0.6505, 0.5509], ["O", 0.8391, 0.4027, 0.4622], ["O", 0.1932, 0.0277, 0.7069], ["O", 0.2723, 0.2682, 0.4996], ["O", 0.8707, 0.7278, 0.7338], ["Y", 0.4981, 0.0334, 0.7016], ["O", 0.7425, 0.2198, 0.8801], ["Y", 0.5441, 0.7514, 0.6568], ["O", 0.9356, 0.1166, 0.5432], ["Y", 0.4578, 0.4508, 0.8128], ["O", 0.7725, 0.9522, 0.9473], ["O", 0.7436, 0.6999, 0.6407], ["O", 0.8766, 0.3741, 0.9745], ["Y", 0.7653, 0.5373, 0.5154], ["O", 0.6127, 0.6167, 0.452], ["O", 0.0073, 0.1958, 0.9476], ["Y", 0.2405, 0.5528, 0.631], ["O", 0.0665, 0.2807, 0.8609], ["O", 0.2166, 0.5832, 0.6991], ["O", 0.1212, 0.1012, 0.4663], ["O", 0.2713, 0.9795, 0.842], ["O", 0.119, 0.0311, 0.616], ["O", 0.7054, 0.0266, 0.5695], ["Y", 0.7779, 0.0464, 0.5066], ["O", 0.9776, 0.9685, 0.8761], ["Y", 0.9932, 0.998, 0.9408], ["Y", 0.2282, 0.9016, 0.6558], ["Y", 0.2063, 0.3969, 0.7264], ["O", 0.3875, 0.8919, 0.9747], ["O", 0.5473, 0.4926, 0.8773], ["O", 0.0996, 0.2607, 0.6947], ["Y", 0.022, 0.7557, 0.6033], ["O", 0.5094, 0.2136, 0.5629], ["O", 0.2406, 0.7572, 0.8949], ["O", 0.3153, 0.3677, 0.663], ["O", 0.7635, 0.4463, 0.6965], ["Y", 0.0364, 0.4845, 0.8255], ["O", 0.5874, 0.9542, 0.491], ["O", 0.4509, 0.9925, 0.7713], ["Y", 0.0581, 0.6847, 0.9097], ["O", 0.5763, 0.2221, 0.6967], ["O", 0.0511, 0.7986, 0.6732], ["O", 0.2144, 0.7617, 0.765], ["Y", 0.1394, 0.0972, 0.5413], ["O", 0.3047, 0.4878, 0.9457], ["O", 0.8879, 0.06, 0.6872], ["O", 0.2193, 0.1612, 0.7865], ["O", 0.1924, 0.0035, 0.9447], ["O", 0.1222, 0.2547, 0.5869], ["O", 0.7309, 0.9576, 0.8288], ["Y", 0.2175, 0.1951, 0.6447], ["Y", 0.7211, 0.5784, 0.8555], ["Y", 0.4984, 0.5313, 0.5716], ["O", 0.2405, 0.4914, 0.5637], ["Y", 0.5058, 0.4182, 0.6796], ["O", 0.9641, 0.8034, 0.9595], ["Y", 0.2581, 0.5172, 0.4979], ["Y", 0.4873, 0.2737, 0.4999]]}, "structure_after_r2scan": {"lattice_angstrom": [[11.115, 0.0, 0.0], [0.0, 11.115, 0.0], [0.0, 0.0, 31.928]], "sites_fractional": [["Ga", 0.0125, 0.0063, 0.4329], ["Ga", 0.2151, 0.2159, 0.4445], ["Ga", 0.982, 0.4551, 0.4416], ["Ga", 0.2586, 0.7624, 0.4334], ["Ga", 0.4791, 0.9647, 0.4443], ["Ga", 0.7537, 0.267, 0.4345], ["Ga", 0.5197, 0.5134, 0.4312], ["Ga", 0.7296, 0.7484, 0.4392], ["P", 0.1221, 0.362, 0.3957], ["As", 0.3767, 0.1216, 0.4002], ["P", 0.1303, 0.878, 0.3903], ["As", 0.3723, 0.6235, 0.3903], ["P", 0.6269, 0.3769, 0.3892], ["As", 0.8748, 0.1292, 0.3922], ["P", 0.6199, 0.876, 0.3938], ["As", 0.8839, 0.6274, 0.3997], ["Ga", 0.0033, 0.2484, 0.348], ["Ga", 0.2515, 0.0042, 0.3492], ["Ga", 0.0055, 0.75, 0.3498], ["Ga", 0.2414, 0.4949, 0.3495], ["Ga", 0.5022, 0.2471, 0.3499], ["Ga", 0.7449, 0.0008, 0.3498], ["Ga", 0.5039, 0.7498, 0.3482], ["Ga", 0.7514, 0.5058, 0.3497], ["P", 0.125, 0.125, 0.3046], ["As", 0.375, 0.375, 0.3046], ["P", 0.125, 0.625, 0.3046], ["As", 0.375, 0.875, 0.3046], ["P", 0.625, 0.125, 0.3046], ["As", 0.875, 0.375, 0.3046], ["P", 0.625, 0.625, 0.3046], ["As", 0.875, 0.875, 0.3046], ["Ga", 0.0044, 0.0, 0.2611], ["Ga", 0.2456, 0.25, 0.2611], ["Ga", 0.0044, 0.5, 0.2611], ["Ga", 0.2456, 0.75, 0.2611], ["Ga", 0.5044, 0.0, 0.2611], ["Ga", 0.7456, 0.25, 0.2611], ["Ga", 0.5044, 0.5, 0.2611], ["Ga", 0.7456, 0.75, 0.2611], ["P", 0.125, 0.375, 0.2176], ["As", 0.375, 0.125, 0.2176], ["P", 0.125, 0.875, 0.2176], ["As", 0.375, 0.625, 0.2176], ["P", 0.625, 0.375, 0.2176], ["As", 0.875, 0.125, 0.2176], ["P", 0.625, 0.875, 0.2176], ["As", 0.875, 0.625, 0.2176], ["Ga", 0.0044, 0.25, 0.1741], ["Ga", 0.2456, 0.0, 0.1741], ["Ga", 0.0044, 0.75, 0.1741], ["Ga", 0.2456, 0.5, 0.1741], ["Ga", 0.5044, 0.25, 0.1741], ["Ga", 0.7456, 0.0, 0.1741], ["Ga", 0.5044, 0.75, 0.1741], ["Ga", 0.7456, 0.5, 0.1741], ["P", 0.125, 0.125, 0.1306], ["As", 0.375, 0.375, 0.1306], ["P", 0.125, 0.625, 0.1306], ["As", 0.375, 0.875, 0.1306], ["P", 0.625, 0.125, 0.1306], ["As", 0.875, 0.375, 0.1306], ["P", 0.625, 0.625, 0.1306], ["As", 0.875, 0.875, 0.1306], ["Ga", 0.0044, 0.0001, 0.0866], ["Ga", 0.2442, 0.2511, 0.0842], ["Ga", 0.0036, 0.4986, 0.0849], ["Ga", 0.2494, 0.7461, 0.0872], ["Ga", 0.4971, 0.009, 0.0858], ["Ga", 0.7488, 0.2465, 0.0867], ["Ga", 0.505, 0.5008, 0.0856], ["Ga", 0.7433, 0.7511, 0.0865], ["P", 0.1229, 0.3746, 0.0386], ["As", 0.3705, 0.1304, 0.0371], ["P", 0.1321, 0.8768, 0.0447], ["As", 0.3744, 0.6237, 0.0402], ["P", 0.6317, 0.3744, 0.0436], ["As", 0.871, 0.1164, 0.0404], ["P", 0.6224, 0.8833, 0.0446], ["As", 0.8653, 0.622, 0.0408], ["Ga", 0.9795, 0.2612, 0.9977], ["Ga", 0.2608, 0.9765, 0.9947], ["Ga", 0.0252, 0.7337, 0.0066], ["Ga", 0.2281, 0.5171, 0.994], ["Ga", 0.5284, 0.2421, 0.9979], ["Ga", 0.7142, 0.0175, 0.9956], ["Ga", 0.4838, 0.7829, 0.0019], ["Ga", 0.7619, 0.4699, 0.9938], ["O", 0.3802, 0.8091, 0.6868], ["O", 0.6515, 0.4616, 0.7932], ["Y", 0.7623, 0.7357, 0.9465], ["O", 0.2998, 0.9696, 0.5465], ["Y", 0.4748, 0.0167, 0.5736], ["Y", 0.4985, 0.5338, 0.9387], ["Y", 0.9046, 0.3215, 0.9036], ["O", 0.3834, 0.437, 0.7446], ["O", 0.8451, 0.2067, 0.7562], ["O", 0.8338, 0.4009, 0.5641], ["Y", 0.2445, 0.6902, 0.8281], ["Y", 0.5634, 0.8289, 0.8076], ["O", 0.6111, 0.3828, 0.5236], ["Y", 0.2151, 0.3784, 0.8916], ["Y", 0.5402, 0.2662, 0.891], ["O", 0.4282, 0.5614, 0.6287], ["Y", 0.753, 0.2171, 0.6938], ["Y", 0.3493, 0.9085, 0.9015], ["O", 0.5478, 0.6048, 0.7048], ["Y", 0.0537, 0.662, 0.7259], ["O", 0.4808, 0.0796, 0.8825], ["Y", 0.732, 0.7743, 0.5736], ["Y", 0.8996, 0.0647, 0.609], ["O", 0.0549, 0.4804, 0.7573], ["Y", 0.2354, 0.9447, 0.7636], ["Y", 0.3938, 0.1255, 0.8181], ["O", 0.4301, 0.4312, 0.4686], ["O", 0.3818, 0.8367, 0.4624], ["O", 0.0373, 0.6736, 0.8336], ["Y", 0.7971, 0.4715, 0.6305], ["Y", 0.5305, 0.7545, 0.5069], ["O", 0.7178, 0.703, 0.8021], ["O", 0.3866, 0.6325, 0.5236], ["O", 0.5261, 0.8446, 0.8724], ["O", 0.5465, 0.2517, 0.814], ["O", 0.0165, 0.5235, 0.6159], ["O", 0.8857, 0.6613, 0.5458], ["Y", 0.0939, 0.0817, 0.8364], ["Y", 0.7379, 0.2797, 0.8078], ["O", 0.4297, 0.6635, 0.7978], ["O", 0.3703, 0.0342, 0.6376], ["O", 0.0712, 0.8384, 0.5418], ["Y", 0.8862, 0.832, 0.8255], ["O", 0.8271, 0.7147, 0.8843], ["Y", 0.7108, 0.5744, 0.7405], ["O", 0.7143, 0.5342, 0.9428], ["O", 0.2368, 0.4959, 0.8361], ["O", 0.8448, 0.4223, 0.8441], ["O", 0.0393, 0.481, 0.8994], ["O", 0.6162, 0.1261, 0.9705], ["O", 0.2111, 0.7265, 0.6045], ["O", 0.6281, 0.8882, 0.6784], ["O", 0.5661, 0.7127, 0.9592], ["O", 0.9142, 0.9137, 0.4648], ["O", 0.6765, 0.1796, 0.4747], ["Y", 0.2584, 0.7838, 0.5403], ["Y", 0.8254, 0.8383, 0.6779], ["Y", 0.6819, 0.2554, 0.5739], ["O", 0.1737, 0.695, 0.4774], ["Y", 0.9808, 0.7479, 0.4938], ["O", 0.0459, 0.4833, 0.4939], ["Y", 0.6634, 0.0024, 0.8868], ["O", 0.8104, 0.2402, 0.6289], ["Y", 0.0062, 0.1005, 0.729], ["O", 0.0266, 0.9663, 0.7844], ["O", 0.8667, 0.868, 0.6104], ["O", 0.532, 0.8203, 0.5785], ["O", 0.5089, 0.3432, 0.9531], ["O", 0.3591, 0.2897, 0.8595], ["O", 0.6089, 0.4001, 0.6154], ["Y", 0.0365, 0.399, 0.561], ["O", 0.1173, 0.6277, 0.9768], ["O", 0.7317, 0.8054, 0.4967], ["Y", 0.366, 0.6456, 0.7307], ["O", 0.6296, 0.616, 0.5493], ["O", 0.8388, 0.3897, 0.4597], ["O", 0.1839, 0.0089, 0.7038], ["O", 0.2709, 0.2781, 0.493], ["O", 0.8587, 0.7008, 0.7272], ["Y", 0.4827, 0.0071, 0.6953], ["O", 0.7339, 0.2081, 0.8776], ["Y", 0.533, 0.7276, 0.6485], ["O", 0.9233, 0.0825, 0.5402], ["Y", 0.448, 0.4387, 0.8105], ["O", 0.7679, 0.944, 0.9459], ["O", 0.7361, 0.67, 0.635], ["O", 0.8736, 0.3675, 0.973], ["Y", 0.7585, 0.507, 0.5138], ["O", 0.6236, 0.623, 0.4582], ["O", 0.0019, 0.1869, 0.946], ["Y", 0.233, 0.5303, 0.6279], ["O", 0.0593, 0.2707, 0.8587], ["O", 0.2076, 0.5668, 0.6958], ["O", 0.1151, 0.0968, 0.4656], ["O", 0.2637, 0.9692, 0.8402], ["O", 0.1004, 0.0135, 0.6137], ["O", 0.6939, 0.0462, 0.5699], ["Y", 0.7625, 0.0186, 0.5043], ["O", 0.9721, 0.9588, 0.8738], ["Y", 0.9878, 0.9892, 0.9385], ["Y", 0.2142, 0.8842, 0.6515], ["Y", 0.1991, 0.3792, 0.7234], ["O", 0.3849, 0.885, 0.9731], ["O", 0.5408, 0.4819, 0.875], ["O", 0.0906, 0.2419, 0.6921], ["Y", 0.0096, 0.7269, 0.6009], ["O", 0.4863, 0.2075, 0.5584], ["O", 0.2355, 0.7456, 0.8923], ["O", 0.305, 0.3498, 0.6602], ["O", 0.7319, 0.4197, 0.6946], ["Y", 0.0309, 0.4716, 0.8237], ["O", 0.5437, 0.9796, 0.4973], ["O", 0.4416, 0.9727, 0.7678], ["Y", 0.0555, 0.6736, 0.9079], ["O", 0.5594, 0.197, 0.6923], ["O", 0.0372, 0.7791, 0.6691], ["O", 0.2053, 0.7476, 0.7616], ["Y", 0.1213, 0.0674, 0.5418], ["O", 0.3003, 0.4791, 0.9441], ["O", 0.8721, 0.0371, 0.6838], ["O", 0.2151, 0.1476, 0.7838], ["O", 0.187, 0.9925, 0.9434], ["O", 0.1143, 0.2334, 0.5825], ["O", 0.7216, 0.9448, 0.8267], ["Y", 0.207, 0.1766, 0.6411], ["Y", 0.7131, 0.5673, 0.8518], ["Y", 0.4876, 0.4938, 0.5661], ["O", 0.2322, 0.471, 0.561], ["Y", 0.5002, 0.3987, 0.6759], ["O", 0.9595, 0.7934, 0.957], ["Y", 0.2554, 0.4946, 0.4948], ["Y", 0.485, 0.252, 0.4937]]}, "definitions": "The barrier for holes is the channel's valence edge less the insulator's, and that for electrons is the insulator's conduction edge less the channel's. By our own rule, the glass's valence edge passes over one filled level for every 20 anions, which in oxides usually puts it 0.2 to 0.7 eV under the highest, and with nitrogen can put it further. Its conduction edge passes over up to as many empty levels that are spread over fewer than ten atoms.", "run_times": ["r²SCAN and HSE06 on the channel's crystal in our DFT code (8 atoms): 49 s on 16 vCPUs (AMD EPYC).", "melt, quench and vibrations of the glass with PET-MAD, 6 runs (100 atoms): 794 to 1,457 s each on 4 vCPUs (AMD EPYC, Intel Xeon).", "r²SCAN relaxation of the glass in our DFT code, 6 runs (100 atoms): 71 to 793 s each on 16 vCPUs (AMD EPYC, Intel Xeon).", "levels of the glass in our DFT code, once with HSE06 and twice with dielectric-dependent PBE0, 6 runs (100 atoms): 268 to 374 s each on 16 vCPUs (AMD EPYC, Intel Xeon).", "melt and quench of the insulator on the channel with PET-MAD, 10 runs (220 atoms): 635 to 1,402 s each on 16 vCPUs (AMD EPYC, Intel Xeon).", "r²SCAN relaxation of the stack in our DFT code, 10 runs (220 atoms): 168 to 568 s each on 16 vCPUs (AMD EPYC, Intel Xeon)."]}